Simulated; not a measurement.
{"formula": "CaAu2Zn3", "space_group": "P6/mmm", "property": "relaxed structure and formation energy", "method": {"name": "r²SCAN", "program": "our DFT code", "known_error": "On alloys and other crystals with few anions or none in our tests, it missed measured formation enthalpies by 0.05 eV per atom and volumes by 1.5% on average. Its competing phases and elements may have used any of our builds. Put on one zero, their energies agreed within 0.13 meV per atom in nine of ten, but about one magnetic run in fifty ended in another state."}, "notes": ["A learned potential took the relaxation's first steps, and DFT finished it. No distortion of lower symmetry was looked for, except any that an order of spins or orbitals brings, so the crystal may be unstable against one.", "The values with spin–orbit coupling rest on a further run, with no atom moved. All the others leave it out. In our tests on six compounds, our DFT code and VASP differed by 0.01 eV per atom on average in the coupling's effect on the formation energy.", "The hull is built from a list of measured and predicted phases of these elements, in the same method. Most of those were relaxed by a learned potential and then loosely by DFT, which in a few left the potential's cell as it was.", "In our tests the cohesive energies of 22 transition metals missed by 0.4 eV per atom on average, and a compound carries its elements' errors in proportion.", "The states at the Fermi level are averaged over about 0.1 eV.", "A label such as Ca1 counts that element's sites, in the structure's order.", "The formation energy is relative to fcc Ca, fcc Au and hcp Zn."], "structure": {"cell": {"a": 9.604, "c": 4.236}, "sites": [["Ca", "1a", 0, 0, 0], ["Ca", "2d", "1/3", "2/3", 0.5], ["Au", "6l", 0.1906, 0.3812, 0], ["Zn", "3f", 0.5, 0, 0], ["Zn", "6k", 0.2951, 0, 0.5]], "relaxed_in": "r²SCAN", "before_relaxation": {"source": "a calculated one from the Alexandria database", "space_group": "P6/mmm", "cell": {"a": 9.755, "c": 4.269}, "sites": [["Ca", "1a", 0, 0, 0], ["Ca", "2d", "1/3", "2/3", 0.5], ["Au", "6l", 0.1912, 0.3824, 0], ["Zn", "3f", 0.5, 0, 0], ["Zn", "6k", 0.2962, 0, 0.5]]}}, "values": {"formation_energy_eV_per_atom": -0.454, "energy_above_hull_meV_per_atom": 30, "cohesive_energy_eV_per_atom": 2.68, "band_gap_eV": 0.0, "states_at_fermi_level_per_eV_per_atom": 0.37, "unenhanced_sommerfeld_coefficient_mJ_per_K2_per_mol_of_atoms": 0.86, "density_g_per_cm3": 9.28, "volume_Å3_per_atom": 18.8, "magnetic_order": "none", "formation_energy_with_spin_orbit_eV_per_atom": -0.467, "band_gap_with_spin_orbit_eV": 0.0, "states_at_fermi_level_with_spin_orbit_per_eV_per_atom": 0.37, "dimensions_of_bonding": 3, "is_polar": false, "nearest_neighbours_Å": {"Au–Zn": 2.6, "Ca–Au": 3.17}, "neighbours": {"Ca1": "6 Au at 3.17 Å and 12 Zn at 3.54 Å", "Ca2": "6 Au at 3.18 Å and 12 Zn (6 at 3.40 and 6 at 3.49 Å)", "Au": "6 Zn (2 at 2.60 and 4 at 2.65 Å), 3 Ca (1 at 3.17 and 2 at 3.18 Å) and 2 Au at 3.17 Å", "Zn1": "4 Au at 2.60 Å, 4 Zn at 2.89 Å and 4 Ca at 3.49 Å", "Zn2": "4 Au at 2.65 Å, 4 Zn (2 at 2.83 and 2 at 2.89 Å) and 4 Ca (2 at 3.40 and 2 at 3.54 Å)"}, "lowest_mixture_of_other_formulas": [{"formula": "CaAu2Zn4", "space_group": "P4_2/mnm", "share_of_atoms": 0.583, "formation_energy_eV_per_atom": -0.439, "structure_is_from": "Alexandria"}, {"formula": "CaAu2Zn2", "space_group": "I4/mmm", "share_of_atoms": 0.417, "formation_energy_eV_per_atom": -0.547, "structure_is_from": "OQMD"}], "energy_above_that_mixture_meV_per_atom": 30}, "notes_on_the_results": {"notes": ["Another structure of this formula, one from Alexandria in space group P6/mmm too but with its atoms arranged differently, lies 24 meV per atom below the crystal. That structure has a formation energy of −0.478 eV per atom and 18.3 Å³ per atom, and is listed with 6 atoms in its primitive cell. On its own mesh of k-points, that structure's gap is zero in r²SCAN.", "No lower state came from starting with parallel spins."]}, "run_times": {"relaxation_and_ground_state": ["The learned potential PET-MAD, first guess at the structure, which DFT may not use (18 atoms): 15 s on 4 vCPUs (Intel Xeon).", "Our DFT code, r²SCAN single point, 5 runs (18 atoms): from 24 s (128 k-points, light settings) to 72 s (324 k-points) on 4 vCPUs (Intel Xeon), summing to 3.9 min.", "Our DFT code, r²SCAN relaxation, 2 runs (18 atoms, 4 steps): 11 s (144 k-points) and 30 s (324 k-points) on 16 vCPUs (Intel Xeon).", "Our DFT code, r²SCAN single point with band energies (18 atoms, 144 k-points, bands at 92 k-points): 32 s on 16 vCPUs (Intel Xeon).", "Our DFT code, r²SCAN single point with density of states (18 atoms, 63 k-points, 504-point k-mesh for the density of states): 13 s on 16 vCPUs (Intel Xeon).", "Our DFT code, r²SCAN+SOC single point with density of states (18 atoms, 63 k-points, 504-point k-mesh for the density of states): 50 s on 16 vCPUs (Intel Xeon).", "Together these used 53 vCPU-minutes."]}}